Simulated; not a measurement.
{"formula": "Sr3CaSb2S", "space_group": "Immm", "property": "infrared spectrum", "method": {"name": "r²SCAN+rVV10, from the harmonic vibrations at Γ and the Born charges, with the response to a field in r²SCAN", "program": "dft", "known_error": "In our tests of r²SCAN on 200 measured infrared and Raman lines of 41 crystals, half of the frequencies were within 1.6% and nine in ten within 7%, soft ones worst, but no intensity was compared with a measurement."}, "notes": ["By symmetry, the optical modes are 2Ag + 2B2g + 2B3g, seen in Raman spectra alone; and 4B1u + 4B2u + 4B3u, seen in infrared spectra alone.", "Only a few kinds of bond are examined in naming a mode's motion, so it may also stretch others.", "The lines are at their harmonic, transverse frequencies. Stability away from Γ wasn't calculated. Intensities are areas, averaged over directions and for a mole of the formula as it's written. A relative one has the largest as 100, and is null where symmetry forbids the line. Brackets give the direction of the field that is absorbed. Only the main shares of the kinetic energy are given.", "The values leave out spin–orbit coupling.", "The remaining notes are on the crystal's structure and ground state.", "Without spin–orbit coupling, a narrow gap in r²SCAN+rVV10 of a compound of Sb, Te, Hg or Tl can be too wide as well as too narrow.", "With spin–orbit coupling a gap in r²SCAN+rVV10 is usually too narrow, so it needn't be nearer the real one than the gap without."], "caution": "Some of these results are doubtful; see the notes after them.", "values": {"infrared_active_lines": 12, "strongest_line_cm-1": 394, "its_intensity_km_per_mol": 397, "total_intensity_km_per_mol": 2329, "highest_polar_longitudinal_frequency_cm-1": 407, "lines": [{"frequency_cm-1": 29, "symmetry": "B2u (∥ b)", "relative_intensity": 76, "raman_active": false, "kinetic_energy": "Sr 63%, Sb 36%"}, {"frequency_cm-1": 34, "symmetry": "B3u (∥ a)", "relative_intensity": 43, "raman_active": false, "kinetic_energy": "Sr 77%, Sb 23%"}, {"frequency_cm-1": 45, "symmetry": "B3g", "relative_intensity": null, "raman_active": true, "kinetic_energy": "Sb 69%, Sr 31%"}, {"frequency_cm-1": 59, "symmetry": "B2g", "relative_intensity": null, "raman_active": true, "kinetic_energy": "Sr 91%"}, {"frequency_cm-1": 65, "symmetry": "B3g", "relative_intensity": null, "raman_active": true, "kinetic_energy": "Sr 69%, Sb 31%"}, {"frequency_cm-1": 66, "symmetry": "B2u (∥ b)", "relative_intensity": 47, "raman_active": false, "kinetic_energy": "Ca 60%, Sr 19%, Sb 17%"}, {"frequency_cm-1": 70, "symmetry": "B1u (∥ c)", "relative_intensity": 0, "raman_active": false, "kinetic_energy": "Sr 55%, Ca 43%"}, {"frequency_cm-1": 71, "symmetry": "B2g", "relative_intensity": null, "raman_active": true, "kinetic_energy": "Sb 91%"}, {"frequency_cm-1": 94, "symmetry": "B3u (∥ a)", "relative_intensity": 60, "raman_active": false, "kinetic_energy": "Sr 71%, Sb 28%"}, {"frequency_cm-1": 110, "symmetry": "Ag", "relative_intensity": null, "raman_active": true, "kinetic_energy": "Sb 84%, Sr 16%"}, {"frequency_cm-1": 117, "symmetry": "B1u (∥ c)", "relative_intensity": 89, "raman_active": false, "kinetic_energy": "Sb 50%, Sr 30%, Ca 20%"}, {"frequency_cm-1": 124, "symmetry": "B2u (∥ b)", "relative_intensity": 22, "raman_active": false, "kinetic_energy": "Sr 45%, Ca 32%, S 18%"}, {"frequency_cm-1": 130, "symmetry": "B3u (∥ a)", "relative_intensity": 5, "raman_active": false, "kinetic_energy": "Ca 44%, S 43%"}, {"frequency_cm-1": 138, "symmetry": "Ag", "relative_intensity": null, "raman_active": true, "kinetic_energy": "Sr 84%, Sb 16%"}, {"frequency_cm-1": 151, "symmetry": "B1u (∥ c)", "relative_intensity": 0, "raman_active": false, "kinetic_energy": "Sr 54%, Ca 30%"}, {"frequency_cm-1": 174, "symmetry": "B1u (∥ c)", "relative_intensity": 68, "raman_active": false, "kinetic_energy": "S 84%, Sr 16%", "motion": "stretches Sr–S"}, {"frequency_cm-1": 374, "symmetry": "B2u (∥ b)", "relative_intensity": 76, "raman_active": false, "kinetic_energy": "S 73%, Sr 27%", "motion": "stretches Sr–S"}, {"frequency_cm-1": 394, "symmetry": "B3u (∥ a)", "relative_intensity": 100, "raman_active": false, "kinetic_energy": "S 51%, Ca 49%", "motion": "stretches Ca–S"}]}, "structure": {"cell": {"a": 5.209, "b": 5.393, "c": 17.2}, "sites": [["Sr", "2a", 0, 0, 0], ["Sr", "4j", 0.5, 0, 0.3239], ["Ca", "2c", 0.5, 0.5, 0], ["Sb", "4j", 0.5, 0, 0.1327], ["S", "2d", 0.5, 0, 0.5]], "relaxed_in": "r²SCAN+rVV10", "starting_structure": "a calculated one from the Alexandria database"}, "ground_state": {"method": "r²SCAN+rVV10", "program": "dft", "energy_above_hull_meV_per_atom": 77, "magnetic_order": "none"}, "notes_on_the_results": {"notes": ["The second strongest line, at 117 cm⁻¹, is 89% as strong as the strongest, so a small error could make them change places.", "The Born charges, as means over directions and each element's atoms, are 2.38 for Sr, 2.38 for Ca, −3.27 for Sb and −2.98 for S. A line's dipole needn't follow from the mean Born charges, since their principal values run from 1.98 to 2.91 for Ca."]}, "run_times": {"this_property": ["r²SCAN+rVV10 finite-difference Γ-point phonons with their ground state, 2 runs (7 atoms): 74 s (120 k-points) and 3.5 min (392 k-points) on 16 vCPUs (Intel Xeon).", "r²SCAN DFPT permittivity and Born charges with their ground state (7 atoms, 120 k-points, 540-point k-mesh for the density and further k-points of its own for the field's response): 56 s on 16 vCPUs (AMD EPYC).", "Together these used 91 vCPU-minutes."]}}